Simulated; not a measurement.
{"formula": "Sr3Cu4Sn4", "space_group": "I-43m", "property": "orbital make-up of the electronic states", "method": {"name": "r²SCAN, with Löwdin's projections of the states", "program": "our DFT code", "known_error": "In our tests on 61 crystals, our DFT code and VASP agreed within 0.05 eV on a centre and 1 point on a share nine times in ten, but another choice of orbitals often changes a share by 10 to 60% of itself, and typically moves a centre by 0.1 eV, or by 0.3 for an early metal's d and 0.7 for a metal's p."}, "notes": ["Our DFT code projects the states on free atoms' orbitals, made orthogonal by Löwdin's method, and our own script averages over energy, so counts and shares are approximate.", "A shell's centre is the mean energy of the middle 80% of its filled states, over all its element's atoms, and its marks are the means around their 10% and 90% points. Its count includes its share of the bonds, so a formally empty shell has one too.", "Energies are from the Fermi level, and states are counted down to −12 eV, or −17 for Sn 5s and Sn 5p. A shell may have gaps between its marks, so its centre is a mean and needn't be a level. Weight in a distant band can pull a mark far out, and the centre too.", "Densities of states are of both spins, and are converged to about 5%, except beside narrow peaks and in dips. Those at the Fermi level are averaged over about 0.1 eV, so beside a steep edge they take in its tail.", "The rest of the states lies in shells that aren't named, such as most elements' outer s, or in no orbital, as between the atoms. Most metals' empty p shells aren't projected on, so their neighbours' counts and shares take in part of that weight.", "The empty d shell of Sr is projected on for the shares, and not for the counts.", "The d shell of Sr is wide enough to take in part of the neighbours' states, so its weight at the Fermi level can be too high.", "These states are calculated without spin–orbit coupling, which would split Sn 5p."], "values": {"filled_shells": {"Cu 3d": {"electrons_per_atom": 9.8, "centre_eV": -3.27, "lower_mark_eV": -4.1, "upper_mark_eV": -2.4}, "Sn 5s": {"electrons_per_atom": 1.7, "centre_eV": -7.5, "lower_mark_eV": -8.9, "upper_mark_eV": -3.0}, "Sn 5p": {"electrons_per_atom": 3.6, "centre_eV": -2.34, "lower_mark_eV": -4.7, "upper_mark_eV": -0.5}}, "states_at_the_fermi_level_per_eV_per_atom": 0.44, "mean_states_per_eV_per_atom_in_ranges_from_the_fermi_level": {"−1.5 to 0 eV": 0.47, "−0.3 to 0 eV": 0.42, "0 to 0.3 eV": 0.46, "0 to 1.5 eV": 0.36}, "shares_at_the_fermi_level_percent": {"Sn 5p": 50, "Sr 4d": 22, "Cu 3d": 13, "Sn 5s": 5, "the rest": 10}, "states_at_the_fermi_level_per_eV_per_atom_of_its_element": {"Sr 4d": 0.35, "Cu 3d": 0.15, "Sn 5s": 0.061, "Sn 5p": 0.6}}, "structure": {"cell": {"a": 8.079}, "sites": [["Sr", "6b", 0, 0.5, 0.5], ["Cu", "8c", 0.1174, 0.1174, 0.1174], ["Sn", "8c", 0.3025, 0.3025, 0.3025]], "relaxed_in": "r²SCAN", "starting_structure": "a calculated one from the Alexandria database"}, "ground_state": {"method": "r²SCAN", "program": "our DFT code", "energy_above_hull_meV_per_atom": 119, "magnetic_order": "none"}, "notes_on_the_results": {"notes": ["Within 1.5 eV of the Fermi level the density of states, per eV and atom and averaged over about 0.1 eV, is highest (0.67) at −0.90 eV. Within 1.5 eV of the Fermi level it is lowest (0.049) at the upper end of that range."]}, "run_times": {"this_property": ["Our DFT code, r²SCAN single point with density of states, 2 runs (11 atoms, 6×6×6 k-mesh, 12×12×12 k-mesh for the density of states): 17 to 29 s each on 16 vCPUs.", "Of these, the runs added for the analysis of the shells (methods run: r²SCAN) used 7.7 vCPU-minutes.", "Of these, the runs added for the analysis of the Fermi level (methods run: r²SCAN) used 4.5 vCPU-minutes.", "A calculation may also rest on runs that weren't added for it."]}}